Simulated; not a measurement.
{"material": "amorphous Sn₅₃Zn₄₇ oxide", "family": "amorphous oxide semiconductors", "design": {"base": "Sn", "second": "Zn", "second_percent": 47, "third": null, "third_percent": 0, "fourth": null, "fourth_percent": 0}, "nominal_atomic_percent": {"O": 60.47, "Sn": 20.95, "Zn": 18.58}, "method": "One cell of this glass, which learned potentials quenched from the melt and DFT then relaxed. One cell's values scatter about the glass's. Springs kept the hot anions from pairing. So fast a quench leaves more disorder than a real glass has, and the composition may really crystallise or unmix. VASP then calculated the cells in r²SCAN+rVV10 at one k-point, without spin. A cell counts as relaxed if no force is over 0.15 eV/Å. A learned potential proposes how the ions follow a strain or a field, and directions in which it slides are pinned. That can leave one cell's modulus a fifth too high. The moduli are Voigt's averages, an upper bound. Neighbours are counted within 1.32 times the cation's usual distance to its three nearest anions, and their means are over the cations. The mean bond length averages each kind of bond's median. The formation energy is from the elements' crystals and molecules, whose runs had their own cutoff and k-meshes, with no correction. The electrons' responses are plain r²SCAN's. ε∞ is from our DFT code, by perturbation theory on a 3×3×3 mesh, with the cells as VASP had relaxed them. The ions' part of κ is VASP's, with Born charges from a finite field at one k-point. The spectrum is VASP's, of independent electrons on a 3×3×3 mesh, with the empty bands raised by HSE06's shift. Tauc's line is fitted where α is 30,000 to 200,000 per cm, and no gap is given where it ends well below the cells' lowest transitions. The index is at 633 nm, from our DFT code's ε∞, with that spectrum's dispersion.", "check_against_measurements": {"summary": "Against measurements on dense films and bulk glasses of oxides and oxynitrides, this method's mean error, and its root-mean-square error in a change, were: density 1% low and 5% (45 cases); Young's modulus 18% low and 21% (29 cases); index 1% high and 3% (34 cases); dielectric constant κ 3% low and 37% (76 cases); Tauc gap 13% low and 23% (31 cases, and 1 with no value). Over amorphous materials of all sorts, they were 1% high and 2% for 50 bond lengths, and 1% high and 13% for 53 coordination numbers. No formation energy or thermal conductivity was compared. Those cases had ε∞ from VASP's finite field at one k-point, so the index and κ with our DFT code's ε∞ haven't been compared with measurements.", "properties": {"density": {"bar": "met", "least_change_taken_as_resolved": "12%"}, "Young's modulus": {"bar": "missed, with an error in a change of 21% (23% among films), against a bar of 11% and 64% for predicting no change", "least_change_taken_as_resolved": "26%"}, "refractive index": {"bar": "missed, with an error in a change of 4.1% among films, against a bar of 3.5% and 19% for predicting no change", "least_change_taken_as_resolved": "7%"}, "dielectric constant κ": {"bar": "missed, with an error in a change of 37% (45% among films), against a bar of 15% and 90% for predicting no change", "least_change_taken_as_resolved": "57%"}, "mean bond length": {"bar": "missed, with an error in a change of 2.7% among films, against a bar of 2% and 22% for predicting no change", "least_change_taken_as_resolved": "4%"}, "mean coordination number": {"bar": "missed, with an error in a change of 13% (15% among films), against a bar of 10% and 69% for predicting no change", "least_change_taken_as_resolved": "17%"}}}, "atoms_in_the_cell": {"O": 61, "Sn": 21, "Zn": 19}, "density_g_per_cm3": 6.177, "youngs_modulus_gpa": 113.019, "mean_coordination": 5.125, "mean_bond_length_angstrom": 2.036, "formation_energy_ev_per_atom": -1.69, "static_dielectric_constant": 15.051, "refractive_index": 2.11, "bulk_modulus_gpa": 113.632, "shear_modulus_gpa": 42.353, "electronic_dielectric_constant": 4.225, "hse06_gap_between_levels_at_gamma_ev": 2.408, "failures": [], "structure_from_the_learned_potential": {"cubic_cell_side_angstrom": 10.874, "positions_angstrom": {"O": [[7.617, 3.965, 4.901], [5.282, 2.73, 5.469], [1.709, 1.973, 7.319], [4.612, 9.733, 0.663], [4.058, 4.65, 3.665], [6.651, 4.621, 10.21], [4.779, 3.262, 8.256], [2.382, 8.562, 10.567], [7.866, 8.622, 6.508], [10.33, 10.292, 5.729], [10.147, 4.04, 4.346], [1.606, 3.365, 2.298], [8.634, 1.798, 3.085], [3.364, 1.074, 2.153], [1.396, 6.255, 0.517], [9.684, 0.434, 0.641], [4.235, 1.168, 9.886], [3.424, 7.804, 6.072], [10.001, 2.613, 9.184], [7.823, 4.196, 7.897], [10.081, 7.845, 8.284], [4.576, 0.213, 4.165], [5.781, 8.989, 3.042], [4.157, 0.756, 6.853], [1.565, 9.887, 2.523], [7.443, 10.818, 4.687], [9.158, 6.124, 5.864], [1.701, 6.771, 8.058], [7.295, 10.411, 1.217], [7.81, 7.742, 0.487], [8.007, 9.5, 9.265], [1.562, 0.554, 10.813], [0.045, 7.352, 2.472], [2.558, 4.461, 6.398], [6.603, 4.392, 2.654], [0.561, 7.206, 5.281], [2.18, 10.044, 5.46], [5.503, 6.668, 1.357], [8.477, 8.184, 3.591], [9.209, 2.01, 6.251], [9.483, 5.574, 10.133], [10.59, 8.557, 0.131], [6.192, 6.724, 4.196], [2.834, 7.571, 3.011], [4.152, 5.985, 8.874], [10.231, 10.858, 8.363], [6.846, 0.546, 7.53], [8.987, 5.737, 2.519], [5.508, 9.466, 6.133], [5.31, 5.456, 6.47], [1.961, 4.024, 9.755], [2.635, 2.279, 4.572], [3.947, 3.848, 0.819], [8.757, 3.293, 1.018], [4.666, 9.351, 8.685], [2.068, 9.962, 8.299], [6.709, 7.06, 8.59], [10.683, 4.546, 7.304], [7.531, 1.894, 9.922], [6.003, 1.75, 1.893], [0.377, 1.09, 3.627]], "Sn": [[3.58, 3.034, 2.62], [3.46, 2.679, 6.547], [1.622, 8.101, 1.514], [5.955, 5.085, 8.383], [3.21, 10.386, 10.144], [10.847, 6.489, 7.065], [8.806, 9.469, 0.249], [8.519, 3.813, 9.89], [5.797, 4.699, 4.603], [3.569, 9.652, 6.948], [5.295, 10.802, 2.239], [9.071, 4.038, 6.231], [9.858, 6.824, 4.054], [6.906, 8.691, 4.711], [5.863, 0.762, 5.697], [9.388, 0.756, 4.644], [6.544, 9.05, 7.974], [3.402, 6.094, 7.017], [8.52, 3.837, 3.014], [7.847, 1.466, 1.085], [2.448, 0.34, 3.862]], "Zn": [[2.441, 6.057, 9.789], [1.642, 4.354, 0.759], [0.822, 3.319, 8.379], [8.437, 7.037, 9.424], [8.683, 1.205, 8.1], [2.08, 8.174, 4.641], [10.858, 0.992, 9.883], [5.822, 1.579, 8.893], [0.799, 8.634, 9.271], [0.82, 0.283, 7.006], [7.309, 6.822, 2.289], [5.827, 8.272, 0.404], [3.577, 2.961, 9.946], [10.18, 6.436, 0.842], [5.639, 4.769, 0.984], [0.849, 3.05, 4.047], [9.457, 9.421, 7.248], [4.649, 7.225, 3.009], [0.576, 0.465, 1.647]]}}, "structure_relaxed_by_dft": {"cubic_cell_side_angstrom": 10.819, "positions_angstrom": {"O": [[7.518, 3.947, 4.896], [5.231, 2.713, 5.456], [1.722, 1.915, 7.326], [4.53, 9.694, 0.675], [3.923, 4.685, 3.743], [6.642, 4.573, 10.193], [4.766, 3.293, 8.251], [2.621, 8.365, 10.521], [7.841, 8.528, 6.529], [10.276, 10.177, 5.664], [10.048, 4.062, 4.295], [1.557, 3.328, 2.306], [8.566, 1.791, 3.088], [3.387, 1.138, 2.17], [1.255, 6.212, 0.506], [9.712, 0.518, 0.621], [4.242, 1.186, 9.801], [3.374, 7.763, 6.057], [9.962, 2.567, 9.087], [7.777, 4.153, 7.858], [10.045, 7.78, 8.282], [4.594, 0.121, 4.125], [5.844, 8.867, 3.0], [4.161, 0.727, 6.846], [1.634, 9.857, 2.487], [7.39, 10.721, 4.674], [9.05, 6.1, 5.848], [1.673, 6.763, 8.032], [7.409, 10.274, 1.256], [8.397, 7.582, 0.5], [8.063, 9.51, 9.225], [1.62, 0.709, 10.803], [10.777, 7.358, 2.445], [2.548, 4.443, 6.509], [6.392, 4.225, 2.671], [0.528, 7.167, 5.234], [2.187, 10.004, 5.463], [5.478, 6.806, 1.116], [8.429, 8.22, 3.622], [9.152, 1.975, 6.193], [9.541, 5.438, 10.0], [0.064, 8.868, 0.095], [6.068, 6.686, 4.196], [2.794, 7.488, 2.939], [4.154, 6.089, 8.965], [10.254, 10.794, 8.289], [6.823, 0.514, 7.505], [8.753, 5.745, 2.544], [5.484, 9.38, 6.166], [5.285, 5.476, 6.502], [1.934, 3.971, 9.725], [2.598, 2.272, 4.605], [3.908, 3.934, 0.843], [8.713, 3.292, 1.028], [4.687, 9.155, 8.742], [2.121, 9.912, 8.333], [6.698, 7.033, 8.646], [10.647, 4.505, 7.204], [7.529, 1.847, 9.871], [6.008, 1.663, 1.809], [0.369, 1.065, 3.632]], "Sn": [[3.544, 3.087, 2.628], [3.439, 2.654, 6.556], [1.546, 8.063, 1.465], [5.958, 5.074, 8.386], [3.168, 10.416, 10.183], [10.761, 6.45, 7.007], [8.943, 9.459, 0.205], [8.5, 3.748, 9.837], [5.707, 4.703, 4.605], [3.571, 9.584, 6.955], [5.36, 10.659, 2.188], [9.002, 4.004, 6.185], [9.74, 6.771, 4.017], [6.836, 8.573, 4.762], [5.839, 0.75, 5.666], [9.324, 0.705, 4.605], [6.572, 9.028, 8.004], [3.4, 6.092, 7.055], [8.363, 3.835, 2.996], [7.863, 1.422, 1.088], [2.483, 0.348, 3.845]], "Zn": [[2.305, 5.943, 9.74], [1.538, 4.32, 0.777], [0.822, 3.305, 8.314], [8.47, 6.941, 9.381], [8.677, 1.176, 8.06], [2.06, 8.121, 4.579], [0.064, 0.989, 9.789], [5.835, 1.608, 8.861], [0.917, 8.528, 9.165], [0.832, 0.262, 6.886], [7.216, 7.377, 2.046], [4.67, 7.828, 10.502], [3.588, 2.966, 9.966], [9.96, 6.295, 0.91], [5.636, 4.856, 1.0], [0.787, 3.025, 4.043], [9.44, 9.357, 7.231], [4.623, 7.18, 2.873], [0.606, 0.529, 1.67]]}}, "run_times": ["melt and quench on the learned potential PET-MAD-S 1.6, 6 runs (99 to 101 atoms): 5,002 to 11,891 s each on 4 vCPUs (AMD EPYC, Intel Xeon).", "r²SCAN response to a field in our DFT code, 4 runs (99 to 101 atoms): 26 to 30 s each on one H100."]}